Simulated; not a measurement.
{"material": "amorphous SiO₂/largely crystalline HfO₂ with an oxide layer of 75% Y and 25% Gd", "family": "dipole layers between amorphous silica and largely crystalline hafnia", "design": {"dopant": "Y", "codopant": "Gd", "share": 25}, "added_cations_1e14_per_cm2": {"Gd": 1.81, "Y": 5.44}, "method": "Learned potentials made this structure. NEP89 quenched the two films, and PET-MAD relaxed them, and then, with every mass set to 25 u, melted the middle of the stack at 5000 K, held it at 3200 K for 4.5 ps, cooled it to 1400 K in 9 ps and then to 100 K, and relaxed it. r²SCAN in VASP at 420 eV (PAW, Γ point, dipole correction) then relaxed it for up to 12 steps, towards 0.12 eV/Å. Atoms tagged 0 stayed where the potentials put them, and those tagged 2 moved as one body. A threshold shift is the vacuum step of a blank, which is the same stack with a layer of HfO₂, less this stack's. The learned potential is poor for open 4f shells, so it melted Y in place of Gd, and only the DFT relaxation tells the two apart. There Gd is trivalent, with its 4f electrons held in the core, so their levels are left out of the gap. Our DFT code has no PAW file of Eu, Gd or Yb with 4f in the core, so VASP calculated these cells. The undoped ones are our DFT code's.", "check_against_measurements": "This method missed its check: for six elements, differences between mean shifts were 0.32 V off, where 0.25 was allowed and predicting no change gives 0.44. That supports a large change's direction, and not its size. The other quantities are unchecked. Measured with Gd alone, in other stacks: about −0.35 V from a cap of unknown dose, though +0.11 V without the gate's silicon overlayer (Caraveo-Frescas et al., Applied Physics Letters, 2012). Measured with Y alone, in other stacks: −0.14 V for 0.1 nm of its oxide, and −0.22 V for 0.7 nm (Zheng et al., IEEE Transactions on Electron Devices, 2022).", "limits": "There is no silicon channel, gate metal or fixed charge, and the layer was put at the interface by hand. The potentials have no explicit long-range electrostatics. PET-MAD's energies favour large dipoles more than r²SCAN's do, so it probably exaggerates differences between layers. The slab's free faces can set its gap. The melt's height is fixed by an assumed volume for each oxide, which the added thickness mostly repeats.", "note": "This is one small glass. Its step scatters from glass to glass by 0.6 to 1.2 V, depending on the layer, so only the mean of many is a prediction. A state's shares are of its weight inside VASP's PAW spheres, and another division would give other shares.", "zero_of_the_shifts": "The blank only adds HfO₂ to HfO₂, which should shift nothing, yet its vacuum step lies 0.26 ± 0.05 V from that of the stack with no layer, for an unknown cause. So the zero of these shifts is unsure by about that much, and those from the blank were mostly more negative than the measured ones.", "threshold_shift_of_all_cells_V": {"mean": -0.417, "standard_error": 0.066, "cells": 128, "mean_from_the_stack_with_no_layer": -0.152}, "r2SCAN": {"vacuum_step_hafnia_less_silica_eV": -0.534, "slab_gap_eV": 4.025, "highest_filled_state_shares": {"O": 0.91, "Si": 0.0, "Hf": 0.08, "Gd": 0.0, "Y": 0.02}, "lowest_empty_state_shares": {"O": 0.21, "Si": 0.04, "Hf": 0.43, "Gd": 0.08, "Y": 0.24}, "threshold_shift_V": -0.35, "largest_force_left_eV_per_angstrom": 0.115, "dopants": {"Gd": {"effective_coordination_number": 5.21, "oxygen_bond_angstrom": 2.327, "share_of_its_oxygens_on_Si": 0.0, "share_of_its_oxygens_on_Hf": 0.89}, "Y": {"effective_coordination_number": 4.78, "oxygen_bond_angstrom": 2.235, "share_of_its_oxygens_on_Si": 0.25, "share_of_its_oxygens_on_Hf": 0.65}}, "Si_O_Si_bridges": 45, "oxygens_on_one_Si": 6, "O_O_bonds": 0}, "structure_from_the_learned_potentials": {"cell_angstrom": [10.5, 10.5, 29.0], "elements": "O Si O O O O Si O O O Si O O Si O O Si Si Si O O Si O O O Si Si O Si O O O Si O O Si Si O O Si O Si O Si O O O O Si Si O O Si O O Si O O Si O O O O O O O Si O O O Si O O O Hf O O O O O Hf O O Hf O O Hf O O O Hf O O O Hf O O O Hf O Hf O O O O O O O O O O O Hf O O Hf Hf Hf O O Hf O O Hf Hf Hf Hf Hf Hf Hf O O O Hf Hf Hf O O O O O O Hf O O Gd O O Y Y O O O O O O Y Y O O O Y Y Gd", "tags": "01001000101100110111010010110011010010011000100000010010000101110110111111221222111211221221211221211122211212222211212222212122211111112111121211111111111111111111", "positions_angstrom": [[7.891, 5.193, 6.231], [9.334, 1.795, 10.254], [6.822, 0.282, 7.961], [1.609, 0.13, 7.912], [1.724, 2.074, 10.135], [0.536, 1.276, 5.79], [8.693, 3.921, 6.895], [8.406, 7.182, 7.932], [3.438, 9.285, 11.72], [0.491, 7.145, 7.825], [8.84, 4.674, 9.993], [7.802, 1.741, 9.77], [2.058, 3.404, 5.281], [9.74, 7.282, 8.871], [9.668, 6.104, 10.028], [7.011, 8.779, 9.77], [4.563, 2.6, 8.17], [2.28, 8.163, 11.482], [1.539, 3.583, 13.341], [7.318, 4.851, 10.448], [5.439, 8.671, 7.664], [9.869, 9.392, 11.03], [3.94, 5.146, 5.142], [1.858, 6.798, 5.552], [2.486, 4.848, 9.497], [4.308, 0.776, 5.841], [5.945, 5.564, 10.974], [0.872, 9.024, 11.459], [6.03, 9.64, 8.815], [7.02, 7.79, 5.758], [6.078, 9.427, 12.097], [4.745, 0.994, 12.396], [7.302, 1.797, 8.227], [9.778, 8.77, 9.527], [4.41, 7.724, 5.397], [0.564, 7.515, 6.228], [7.114, 8.394, 11.332], [9.622, 7.086, 5.6], [4.414, 2.258, 5.092], [2.65, 3.444, 10.314], [9.619, 0.53, 11.272], [1.221, 1.483, 8.714], [6.127, 2.892, 8.268], [3.434, 6.524, 5.878], [5.25, 4.659, 12.065], [3.928, 3.719, 7.215], [5.436, 10.142, 5.484], [4.317, 1.161, 7.433], [8.194, 6.815, 6.352], [3.628, 3.622, 5.626], [8.135, 2.38, 6.943], [10.491, 3.257, 13.25], [0.884, 2.815, 6.21], [3.536, 6.479, 7.488], [10.125, 1.378, 8.913], [1.424, 10.497, 6.29], [8.848, 4.271, 8.456], [2.868, 0.084, 5.553], [5.616, 8.594, 6.048], [9.533, 3.358, 10.736], [0.703, 9.109, 5.971], [6.541, 6.943, 11.647], [2.459, 3.769, 11.908], [4.965, 10.323, 9.848], [10.112, 3.799, 6.122], [4.032, 2.798, 9.701], [3.393, 6.188, 9.145], [1.507, 2.741, 7.727], [4.91, 5.973, 9.746], [8.633, 8.678, 11.848], [4.716, 10.214, 11.451], [2.666, 7.375, 10.073], [1.485, 8.448, 19.249], [6.371, 3.516, 19.806], [10.219, 0.623, 22.378], [8.472, 10.007, 22.091], [8.872, 2.855, 18.914], [6.72, 9.685, 23.903], [8.47, 7.283, 21.899], [8.467, 2.033, 21.892], [2.807, 7.286, 18.394], [6.507, 2.266, 14.301], [0.303, 4.223, 16.507], [4.968, 8.537, 23.48], [10.264, 5.108, 20.262], [4.368, 4.248, 15.277], [1.468, 8.539, 23.484], [1.468, 4.76, 22.094], [5.77, 8.638, 15.678], [4.968, 10.008, 22.089], [8.468, 3.284, 23.478], [6.69, 9.308, 18.36], [8.469, 4.758, 22.092], [1.259, 9.155, 15.067], [8.46, 1.0, 19.428], [3.22, 1.992, 23.847], [3.223, 7.243, 23.856], [8.967, 0.619, 17.602], [6.719, 5.872, 22.383], [10.196, 0.358, 20.203], [9.038, 5.281, 16.232], [6.634, 0.638, 20.292], [4.966, 4.76, 22.092], [6.715, 7.244, 23.851], [6.718, 1.992, 23.846], [3.151, 5.947, 20.248], [7.129, 5.393, 15.579], [4.965, 7.284, 21.896], [3.499, 9.222, 17.778], [4.966, 2.034, 21.892], [10.215, 1.991, 23.85], [1.468, 10.009, 22.091], [3.218, 0.623, 22.377], [1.465, 7.286, 21.901], [1.765, 4.943, 14.299], [8.356, 4.609, 19.733], [8.47, 8.536, 23.482], [1.47, 7.22, 14.722], [3.217, 9.685, 23.904], [1.465, 2.036, 21.894], [4.967, 3.284, 23.478], [10.22, 9.683, 23.907], [10.216, 7.241, 23.86], [1.551, 10.413, 19.359], [10.218, 5.874, 22.386], [1.648, 4.256, 19.812], [1.467, 3.286, 23.48], [6.72, 0.621, 22.376], [3.217, 5.874, 22.384], [4.982, 1.914, 19.732], [8.266, 0.006, 14.583], [2.114, 5.282, 18.098], [3.325, 0.623, 20.153], [5.2, 9.918, 17.148], [2.452, 4.379, 16.211], [4.973, 5.069, 19.526], [6.718, 4.432, 23.905], [6.75, 6.017, 20.258], [8.495, 5.608, 18.07], [0.972, 2.624, 19.048], [2.862, 6.76, 16.184], [10.218, 4.432, 23.908], [10.498, 2.321, 17.258], [3.216, 4.432, 23.907], [8.54, 3.183, 16.138], [5.339, 6.43, 16.086], [5.511, 1.465, 17.844], [4.514, 0.529, 15.513], [4.616, 3.082, 13.319], [8.889, 2.129, 14.237], [4.828, 7.099, 18.649], [2.144, 7.276, 12.82], [2.215, 2.534, 16.746], [1.061, 0.305, 17.517], [2.488, 2.433, 14.018], [5.198, 4.775, 17.614], [2.307, 0.724, 15.525], [9.764, 9.807, 15.972], [0.037, 1.292, 15.42], [10.12, 6.874, 15.449], [3.655, 3.46, 19.762], [6.174, 8.215, 20.008], [6.137, 10.472, 14.158], [6.217, 3.202, 16.343]]}, "structure_after_r2SCAN": {"cell_angstrom": [10.5, 10.5, 29.0], "elements": "O Si O O O O Si O O O Si O O Si O O Si Si Si O O Si O O O Si Si O Si O O O Si O O Si Si O O Si O Si O Si O O O O Si Si O O Si O O Si O O Si O O O O O O O Si O O O Si O O O Hf O O O O O Hf O O Hf O O Hf O O O Hf O O O Hf O O O Hf O Hf O O O O O O O O O O O Hf O O Hf Hf Hf O O Hf O O Hf Hf Hf Hf Hf Hf Hf O O O Hf Hf Hf O O O O O O Hf O O Gd O O Y Y O O O O O O Y Y O O O Y Y Gd", "tags": "01001000101100110111010010110011010010011000100000010010000101110110111111221222111211221221211221211122211212222211212222212122211111112111121211111111111111111111", "positions_angstrom": [[7.891, 5.193, 6.231], [9.347, 1.778, 10.262], [6.822, 0.282, 7.961], [1.609, 0.13, 7.912], [1.741, 2.089, 10.12], [0.536, 1.276, 5.79], [8.693, 3.921, 6.895], [8.406, 7.182, 7.932], [3.427, 9.355, 11.692], [0.491, 7.145, 7.825], [8.878, 4.655, 9.997], [7.817, 1.732, 9.772], [2.058, 3.404, 5.281], [9.74, 7.282, 8.871], [9.684, 6.1, 10.024], [7.038, 8.761, 9.729], [4.563, 2.6, 8.17], [2.355, 8.15, 11.45], [1.928, 3.637, 13.321], [7.352, 4.791, 10.418], [5.439, 8.671, 7.664], [9.91, 9.358, 11.048], [3.94, 5.146, 5.142], [1.858, 6.798, 5.552], [2.512, 4.845, 9.42], [4.308, 0.776, 5.841], [5.985, 5.512, 10.923], [0.893, 8.932, 11.489], [6.03, 9.64, 8.815], [7.02, 7.79, 5.758], [6.092, 9.314, 12.069], [4.938, 0.961, 12.391], [7.302, 1.797, 8.227], [9.797, 8.764, 9.536], [4.41, 7.724, 5.397], [0.564, 7.515, 6.228], [7.14, 8.337, 11.275], [9.622, 7.086, 5.6], [4.414, 2.258, 5.092], [2.686, 3.459, 10.275], [9.67, 0.509, 11.277], [1.221, 1.483, 8.714], [6.127, 2.892, 8.268], [3.434, 6.524, 5.878], [5.321, 4.611, 12.027], [3.928, 3.719, 7.215], [5.436, 10.142, 5.484], [4.317, 1.161, 7.433], [8.194, 6.815, 6.352], [3.628, 3.622, 5.626], [8.135, 2.38, 6.943], [10.86, 3.376, 13.352], [0.884, 2.815, 6.21], [3.536, 6.479, 7.488], [10.128, 1.367, 8.914], [1.424, 10.497, 6.29], [8.848, 4.271, 8.456], [2.868, 0.084, 5.553], [5.616, 8.594, 6.048], [9.566, 3.336, 10.753], [0.703, 9.109, 5.971], [6.611, 6.879, 11.582], [2.549, 3.877, 11.809], [4.991, 10.309, 9.86], [10.112, 3.799, 6.122], [4.052, 2.781, 9.691], [3.426, 6.183, 9.126], [1.507, 2.741, 7.727], [4.947, 5.937, 9.712], [8.636, 8.669, 11.835], [4.774, 10.191, 11.472], [2.731, 7.405, 10.018], [2.161, 8.204, 19.07], [7.256, 3.334, 19.602], [11.136, 0.454, 22.198], [9.389, 9.837, 21.911], [9.801, 2.77, 18.808], [7.637, 9.515, 23.723], [9.388, 7.114, 21.719], [9.384, 1.864, 21.712], [3.536, 7.05, 18.328], [7.076, 2.113, 14.106], [0.961, 4.053, 16.431], [5.886, 8.368, 23.3], [11.155, 4.955, 20.102], [4.956, 4.13, 15.223], [2.385, 8.37, 23.304], [2.385, 4.591, 21.914], [6.26, 8.534, 15.496], [5.886, 9.838, 21.908], [9.385, 3.115, 23.298], [7.338, 9.083, 18.051], [9.387, 4.589, 21.911], [1.859, 9.046, 14.981], [9.408, 0.954, 19.45], [4.137, 1.823, 23.667], [4.141, 7.074, 23.676], [9.772, 0.495, 17.616], [7.636, 5.703, 22.202], [11.154, 0.21, 20.062], [9.702, 5.085, 16.048], [7.544, 0.455, 20.106], [5.884, 4.59, 21.912], [7.633, 7.075, 23.671], [7.635, 1.823, 23.665], [4.014, 5.772, 20.096], [7.816, 5.257, 15.392], [5.882, 7.115, 21.716], [4.208, 9.106, 17.928], [5.884, 1.864, 21.711], [11.132, 1.822, 23.67], [2.385, 9.839, 21.911], [4.136, 0.454, 22.196], [2.383, 7.117, 21.721], [2.325, 4.942, 14.278], [9.251, 4.516, 19.557], [9.387, 8.367, 23.302], [2.041, 7.112, 14.697], [4.135, 9.516, 23.724], [2.382, 1.866, 21.714], [5.884, 3.115, 23.297], [11.138, 9.514, 23.727], [11.133, 7.072, 23.68], [2.478, 10.151, 19.13], [11.135, 5.705, 22.205], [2.526, 4.009, 19.731], [2.384, 3.117, 23.3], [7.638, 0.452, 22.196], [4.135, 5.705, 22.204], [5.851, 1.753, 19.603], [8.795, -0.159, 14.613], [2.898, 5.042, 18.02], [4.217, 0.46, 20.01], [5.802, 9.789, 17.025], [3.054, 4.257, 16.129], [5.844, 4.902, 19.393], [7.635, 4.263, 23.725], [7.617, 5.861, 20.089], [9.266, 5.477, 17.885], [1.842, 2.44, 18.906], [3.464, 6.66, 16.16], [11.135, 4.262, 23.727], [11.276, 2.148, 17.188], [4.134, 4.263, 23.727], [9.143, 3.02, 16.043], [6.016, 6.277, 15.993], [6.198, 1.262, 17.696], [5.086, 0.421, 15.403], [5.096, 2.976, 13.316], [9.435, 1.956, 14.18], [5.604, 6.9, 18.471], [2.373, 7.187, 12.721], [2.883, 2.383, 16.555], [1.845, 0.138, 17.356], [2.917, 2.448, 13.862], [6.013, 4.589, 17.503], [2.872, 0.617, 15.27], [10.386, 9.667, 15.953], [0.643, 1.146, 15.318], [10.734, 6.759, 15.397], [4.538, 3.293, 19.654], [6.971, 8.067, 19.78], [6.688, 10.321, 14.057], [6.872, 2.985, 16.252]]}, "run_times": ["melt and quench of 2 cells with the learned potential PET-MAD, 64 runs (164 atoms): 2,762 to 4,802 s each on 4 vCPUs (AMD EPYC, Intel Xeon).", "r²SCAN relaxation in VASP, 128 runs (164 atoms): 996 to 7,577 s each on 16 vCPUs (AMD EPYC, Intel Xeon).", "HSE06 single point in VASP, 4 runs (164 atoms): 1,537 to 2,194 s each on 16 vCPUs (AMD EPYC, Intel Xeon)."]}